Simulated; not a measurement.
{"material": "amorphous SiO₂/largely crystalline HfO₂ with an oxide layer of 50% Na and 50% Zr", "family": "dipole layers between amorphous silica and largely crystalline hafnia", "design": {"dopant": "Zr", "codopant": "Na", "share": 50}, "added_cations_1e14_per_cm2": {"Na": 3.63, "Zr": 3.63}, "method": "Learned potentials made this structure. NEP89 quenched the two films, and PET-MAD relaxed them, and then, with every mass set to 25 u, melted the middle of the stack at 5000 K, held it at 3200 K for 4.5 ps, cooled it to 1400 K in 9 ps and then to 100 K, and relaxed it. r²SCAN at 500 eV (PAW, Γ point, dipole correction) then relaxed it for up to 12 steps, towards 0.12 eV/Å. Atoms tagged 0 stayed where the potentials put them, and those tagged 2 moved as one body. The undoped stacks' and crystalline oxides' values were calculated beforehand in the DFT code, with the same PAW files. A threshold shift is the vacuum step of a blank, which is the same stack with a layer of HfO₂, less this stack's.", "check_against_measurements": "This method missed its check: for six elements, differences between mean shifts were 0.32 V off, where 0.25 was allowed and predicting no change gives 0.44. That supports a large change's direction, and not its size. The other quantities are unchecked. No measured shift was compared for Na. No measured shift was compared for Zr.", "limits": "There is no silicon channel, gate metal or fixed charge, and the layer was put at the interface by hand. The potentials have no explicit long-range electrostatics. PET-MAD's energies favour large dipoles more than r²SCAN's do, so it probably exaggerates differences between layers. The slab's free faces can set its gap. The melt's height is fixed by an assumed volume for each oxide, which the added thickness mostly repeats.", "note": "This is one small glass. Its step scatters from glass to glass by 0.6 to 1.2 V, depending on the layer, so only the mean of many is a prediction. A state's shares are as the DFT code divides it among the atoms, and another division would give other shares.", "zero_of_the_shifts": "The blank only adds HfO₂ to HfO₂, which should shift nothing, yet its vacuum step lies 0.26 ± 0.05 V from that of the stack with no layer, for an unknown cause. So the zero of these shifts is unsure by about that much, and those from the blank were mostly more negative than the measured ones.", "threshold_shift_of_all_cells_V": {"mean": -0.966, "standard_error": 0.083, "cells": 127, "mean_from_the_stack_with_no_layer": -0.701}, "r2SCAN": {"vacuum_step_hafnia_less_silica_eV": -0.434, "slab_gap_eV": 3.885, "highest_filled_state_shares": {"O": 0.95, "Si": 0.0, "Hf": 0.04, "Na": 0.0, "Zr": 0.01}, "lowest_empty_state_shares": {"O": 0.39, "Si": 0.0, "Hf": 0.26, "Na": 0.0, "Zr": 0.35}, "threshold_shift_V": -1.188, "largest_force_left_eV_per_angstrom": 0.135, "dopants": {"Na": {"effective_coordination_number": 3.62, "oxygen_bond_angstrom": 2.397, "share_of_its_oxygens_on_Si": 0.77, "share_of_its_oxygens_on_Hf": 0.23}, "Zr": {"effective_coordination_number": 4.86, "oxygen_bond_angstrom": 2.068, "share_of_its_oxygens_on_Si": 0.25, "share_of_its_oxygens_on_Hf": 0.75}}, "Si_O_Si_bridges": 42, "oxygens_on_one_Si": 13, "O_O_bonds": 0}, "structure_from_the_learned_potentials": {"cell_angstrom": [10.5, 10.5, 29.0], "elements": "O Si O Si O O O Si Si Si Si O O O O O O O Si O O O O O O O O Si Si O O O Si Si Si Si O O O O O Si O Si Si O O Si O O O Si Si Si O O Si O O O O O O O O O O Si Si O O Si O O O O Hf O Hf O Hf O O O O O O O Hf O O O O Hf O Hf Hf Hf Hf Hf O O O O O O O O Hf Hf O O O O O O O O Hf Hf O O Hf O Hf O O Hf O Hf O Hf O O Hf O Hf O Hf Hf O Hf O O O Na Na Zr O Na O O O O Zr O Na Zr Zr O O O", "tags": "111000110111011110001100110111010010110011110001111000000001000001000001122112111111121221121221221122221211112111222112122222222112112122121122111111111111111111", "positions_angstrom": [[7.581, 4.154, 12.471], [4.075, 2.162, 13.149], [6.907, 2.434, 10.333], [8.991, 2.382, 6.543], [5.299, 9.043, 7.442], [9.316, 6.219, 5.457], [3.584, 0.623, 12.911], [9.625, 1.132, 11.495], [4.609, 7.704, 8.025], [1.802, 3.153, 11.446], [7.088, 2.758, 11.97], [2.135, 10.266, 10.712], [9.418, 9.768, 7.804], [0.465, 2.053, 11.453], [6.954, 5.614, 9.892], [4.096, 8.877, 11.767], [4.344, 5.154, 9.689], [3.86, 3.095, 8.33], [1.38, 1.75, 6.902], [6.755, 5.609, 5.449], [0.809, 4.362, 12.201], [5.013, 7.625, 9.575], [10.026, 8.776, 5.456], [5.055, 3.831, 6.19], [2.918, 3.21, 12.717], [8.963, 0.918, 9.993], [8.08, 2.36, 7.896], [3.995, 7.31, 12.273], [9.564, 8.657, 11.63], [9.981, 10.176, 12.153], [10.437, 7.407, 7.654], [8.346, 1.682, 12.409], [5.292, 5.45, 6.123], [2.692, 6.386, 6.474], [2.644, 0.908, 9.646], [8.342, 5.941, 9.082], [5.336, 6.488, 11.751], [9.651, 5.633, 9.954], [0.071, 2.704, 6.815], [8.96, 0.892, 5.838], [1.954, 4.305, 10.033], [2.852, 9.887, 12.137], [2.649, 6.674, 11.681], [1.259, 1.458, 16.568], [9.948, 10.167, 6.306], [8.339, 5.241, 7.642], [8.464, 3.611, 5.624], [7.649, 1.517, 9.219], [7.994, 8.548, 11.85], [1.875, 9.133, 13.164], [5.603, 2.314, 12.579], [4.161, 2.634, 6.808], [5.199, 0.071, 7.957], [8.218, 5.172, 6.023], [0.951, 0.298, 6.303], [2.693, 2.35, 6.136], [10.4, 7.28, 6.024], [2.547, 5.174, 7.567], [3.906, 0.121, 8.935], [10.26, 8.602, 10.097], [8.208, 7.57, 8.923], [5.4, 6.366, 7.49], [3.919, 6.022, 5.439], [6.625, 0.3, 8.664], [1.715, 1.569, 8.465], [2.916, 2.144, 10.617], [4.995, 1.237, 6.831], [9.597, 8.398, 8.654], [3.162, 4.442, 8.894], [3.12, 7.67, 7.368], [1.366, 6.71, 5.622], [5.473, 6.149, 10.18], [0.108, 6.334, 19.976], [1.765, 9.742, 23.556], [1.766, 6.244, 23.561], [6.16, 2.562, 16.427], [3.833, 4.382, 19.387], [1.763, 2.742, 23.557], [6.605, 2.348, 18.334], [5.509, 6.326, 19.806], [3.625, 0.979, 19.427], [3.218, 4.293, 17.458], [1.055, 0.299, 15.462], [0.566, 4.88, 17.847], [0.141, 2.774, 19.964], [4.17, 4.494, 21.547], [5.054, 0.733, 17.968], [9.42, 4.5, 21.546], [2.916, 7.993, 23.132], [8.393, 5.572, 18.059], [0.106, 9.806, 19.896], [9.423, 7.992, 21.547], [5.033, 7.864, 17.619], [2.912, 0.993, 23.129], [6.691, 0.995, 21.744], [6.515, 6.212, 17.975], [0.33, 9.742, 22.027], [5.581, 6.244, 22.031], [4.192, 7.989, 19.483], [1.06, 8.035, 19.393], [9.417, 0.999, 21.544], [1.445, 4.494, 21.742], [9.456, 9.746, 23.495], [9.454, 2.747, 23.497], [7.778, 0.516, 18.505], [9.458, 6.244, 23.503], [10.189, 5.498, 15.405], [1.211, 2.89, 15.806], [4.338, 0.516, 16.011], [1.281, 8.908, 15.028], [6.695, 4.496, 21.741], [2.804, 2.733, 19.629], [2.773, 6.577, 19.319], [7.682, 7.914, 17.381], [4.166, 0.994, 21.547], [7.017, 6.244, 23.56], [4.207, 9.745, 23.505], [5.535, 9.559, 19.808], [9.786, 4.54, 19.272], [8.162, 0.995, 23.129], [3.372, 9.289, 15.701], [4.207, 6.242, 23.5], [8.166, 7.993, 23.131], [1.45, 7.994, 21.741], [2.913, 4.492, 23.131], [7.014, 2.746, 23.558], [6.697, 7.993, 21.743], [5.577, 2.745, 22.031], [7.016, 9.743, 23.557], [9.626, 1.125, 19.342], [0.114, 1.265, 17.681], [5.578, 9.743, 22.032], [5.616, 4.318, 18.189], [2.772, 9.459, 19.371], [0.327, 2.744, 22.028], [3.391, 5.121, 15.119], [8.164, 4.495, 23.13], [1.441, 0.993, 21.74], [1.493, 4.834, 16.103], [0.329, 6.245, 22.031], [5.285, 2.549, 19.88], [4.74, 4.019, 16.163], [4.172, 8.0, 21.55], [4.204, 2.744, 23.499], [6.111, 10.06, 15.96], [9.546, 3.892, 13.684], [7.624, 6.334, 12.415], [3.97, 7.148, 15.692], [0.33, 8.022, 17.63], [6.209, 9.277, 10.77], [2.753, 1.19, 17.27], [5.704, 5.829, 16.121], [4.184, 2.233, 14.81], [9.817, 8.37, 15.156], [6.552, 9.552, 17.832], [10.283, 7.347, 12.296], [8.212, 9.816, 14.079], [0.778, 5.996, 11.195], [9.538, 6.984, 16.582], [4.335, 7.41, 13.837], [1.962, 7.071, 15.807], [8.368, 2.968, 18.971]]}, "structure_after_r2SCAN": {"cell_angstrom": [10.5, 10.5, 29.0], "elements": "O Si O Si O O O Si Si Si Si O O O O O O O Si O O O O O O O O Si Si O O O Si Si Si Si O O O O O Si O Si Si O O Si O O O Si Si Si O O Si O O O O O O O O O O Si Si O O Si O O O O Hf O Hf O Hf O O O O O O O Hf O O O O Hf O Hf Hf Hf Hf Hf O O O O O O O O Hf Hf O O O O O O O O Hf Hf O O Hf O Hf O O Hf O Hf O Hf O O Hf O Hf O Hf Hf O Hf O O O Na Na Zr O Na O O O O Zr O Na Zr Zr O O O", "tags": "111000110111011110001100110111010010110011110001111000000001000001000001122112111111121221121221221122221211112111222112122222222112112122121122111111111111111111", "positions_angstrom": [[7.4, 4.161, 12.469], [4.028, 2.175, 13.071], [6.887, 2.465, 10.278], [8.991, 2.382, 6.543], [5.299, 9.043, 7.442], [9.316, 6.219, 5.457], [3.488, 0.603, 13.039], [9.6, 1.148, 11.468], [4.609, 7.704, 8.025], [1.765, 3.162, 11.403], [7.018, 2.753, 11.919], [2.094, 10.296, 10.706], [9.418, 9.768, 7.804], [0.442, 2.062, 11.395], [6.95, 5.616, 9.885], [4.053, 8.937, 11.698], [4.342, 5.15, 9.693], [3.86, 3.095, 8.33], [1.38, 1.75, 6.902], [6.755, 5.609, 5.449], [0.767, 4.363, 12.177], [5.008, 7.619, 9.572], [10.026, 8.776, 5.456], [5.055, 3.831, 6.19], [2.874, 3.222, 12.664], [8.938, 0.907, 9.973], [8.08, 2.36, 7.896], [3.975, 7.369, 12.22], [9.525, 8.681, 11.624], [9.937, 10.201, 12.137], [10.437, 7.407, 7.654], [8.327, 1.748, 12.347], [5.292, 5.45, 6.123], [2.692, 6.386, 6.474], [2.643, 0.91, 9.643], [8.342, 5.941, 9.082], [5.319, 6.518, 11.747], [9.651, 5.625, 9.945], [0.071, 2.704, 6.815], [8.96, 0.892, 5.838], [1.941, 4.288, 10.009], [2.781, 9.886, 12.138], [2.64, 6.697, 11.638], [1.067, 1.524, 16.274], [9.948, 10.167, 6.306], [8.339, 5.241, 7.642], [8.464, 3.611, 5.624], [7.638, 1.518, 9.206], [7.951, 8.563, 11.825], [1.792, 9.1, 13.104], [5.535, 2.208, 12.45], [4.161, 2.634, 6.808], [5.199, 0.071, 7.957], [8.218, 5.172, 6.023], [0.951, 0.298, 6.303], [2.693, 2.35, 6.136], [10.4, 7.28, 6.024], [2.547, 5.174, 7.567], [3.906, 0.121, 8.935], [10.238, 8.631, 10.096], [8.208, 7.57, 8.923], [5.4, 6.366, 7.49], [3.919, 6.022, 5.439], [6.625, 0.3, 8.664], [1.715, 1.569, 8.465], [2.932, 2.139, 10.614], [4.995, 1.237, 6.831], [9.597, 8.398, 8.654], [3.162, 4.442, 8.894], [3.12, 7.67, 7.368], [1.366, 6.71, 5.622], [5.474, 6.146, 10.186], [-0.1, 6.534, 19.638], [1.569, 9.932, 23.236], [1.57, 6.434, 23.24], [6.369, 2.998, 16.113], [3.735, 4.37, 19.097], [1.568, 2.931, 23.236], [6.516, 2.536, 17.98], [5.315, 6.519, 19.519], [3.542, 1.051, 19.074], [3.066, 4.492, 17.172], [0.833, 0.34, 15.205], [0.321, 5.205, 17.454], [0.008, 2.964, 19.632], [3.974, 4.684, 21.227], [4.925, 1.0, 17.515], [9.224, 4.689, 21.226], [2.72, 8.182, 22.812], [8.22, 5.683, 17.772], [-0.092, 10.004, 19.576], [9.228, 8.181, 21.227], [4.894, 8.025, 17.36], [2.716, 1.182, 22.809], [6.495, 1.184, 21.423], [6.355, 6.396, 17.721], [0.134, 9.932, 21.707], [5.385, 6.433, 21.711], [3.985, 8.166, 19.182], [0.866, 8.24, 19.031], [9.221, 1.188, 21.224], [1.249, 4.684, 21.422], [9.26, 9.936, 23.175], [9.258, 2.936, 23.176], [7.624, 0.681, 18.174], [9.262, 6.433, 23.182], [10.035, 5.501, 15.057], [1.069, 2.95, 15.506], [4.053, 0.479, 15.676], [0.995, 8.897, 14.937], [6.499, 4.685, 21.421], [2.652, 2.787, 19.268], [2.51, 6.912, 18.928], [7.538, 8.071, 17.203], [3.97, 1.183, 21.226], [6.821, 6.433, 23.24], [4.011, 9.934, 23.184], [5.261, 9.863, 19.457], [9.64, 4.703, 18.984], [7.966, 1.184, 22.808], [3.072, 9.25, 15.63], [4.011, 6.431, 23.18], [7.97, 8.183, 22.811], [1.254, 8.183, 21.42], [2.717, 4.681, 22.81], [6.818, 2.935, 23.238], [6.501, 8.182, 21.422], [5.381, 2.935, 21.71], [6.82, 9.932, 23.237], [9.448, 1.299, 19.043], [-0.104, 1.435, 17.364], [5.382, 9.932, 21.711], [5.462, 4.468, 17.92], [2.585, 9.665, 19.076], [0.131, 2.934, 21.707], [3.323, 5.194, 14.817], [7.968, 4.684, 22.81], [1.245, 1.183, 21.42], [1.397, 4.898, 15.76], [0.133, 6.434, 21.711], [5.131, 2.729, 19.558], [4.688, 4.169, 15.901], [3.976, 8.189, 21.229], [4.008, 2.933, 23.179], [5.877, 10.108, 15.631], [9.398, 3.756, 13.66], [7.61, 6.342, 12.494], [3.781, 7.224, 15.552], [0.271, 8.249, 17.206], [6.19, 9.294, 10.737], [2.552, 1.217, 16.965], [5.581, 6.006, 15.886], [4.175, 2.337, 14.712], [9.566, 8.292, 14.926], [6.398, 9.713, 17.524], [10.244, 7.362, 12.27], [7.863, 9.663, 14.062], [0.754, 6.014, 11.215], [9.479, 6.873, 16.388], [4.324, 7.564, 13.766], [1.759, 7.027, 15.509], [8.221, 3.133, 18.739]]}, "run_times": ["melt and quench of 2 cells with the learned potential PET-MAD, 64 runs (162 atoms): 2,088 to 6,656 s each on 4 vCPUs (AMD EPYC, Intel Xeon).", "r²SCAN relaxation, 127 runs (162 atoms): 109 to 982 s each on 16 vCPUs (AMD EPYC, Intel Xeon).", "HSE06 single point, 4 runs (162 atoms): 477 to 1,001 s each on 16 vCPUs (AMD EPYC, Intel Xeon)."]}